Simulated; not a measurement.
{"material": "amorphous Nb₂Zr₂O₉ on monolayer WSe₂", "family": "amorphous insulators on monolayer channels", "design": {"channel": "WSe2", "host": "Zr", "guest": "Nb", "share": 0.5, "nitrogen": 0}, "what": "one periodic stack of amorphous Nb₂Zr₂O₉ and monolayer WSe₂, with two interfaces", "formula": "Nb18W12Zr18H8O85Se24", "method": "A stack is periodic, with one perfect trigonal prismatic sheet of 12 formula units between the two faces of a film of the insulator. The film was melted and quenched alone by the learned potential PET-MAD, with every mass set to 25 u, and four hydrogens on each face, which extra anions balance (two H₂O in an oxide). Restraints kept it within 21 Å, the anions apart, and each hydrogen on an anion near its face. That potential, with D3's dispersion, laid the sheet on the film and set the stack's height. Then r²SCAN+rVV10 relaxed its atoms for up to about eight steps at Γ, and r²SCAN at one other k-point lined up the sheet and the film's middle by the potentials at their atoms. The insulator's edges are medians over 6 cells of the glass alone, which PET-MAD quenched and r²SCAN relaxed. They are from PBE0 with 1/ε∞ of exact exchange, in one snapshot of PET-MAD's zero-point and 300 K vibrations. The sheet is cut from the 2H crystal, as r²SCAN+rVV10 relaxes that. Its edges are the free sheet's in HSE06, each moved as spin–orbit coupling moves r²SCAN's. The code is our DFT code, but for the crystal, the spin–orbit shifts and the glass's ε∞, which are VASP's.", "check_against_measurements": {"summary": "This method failed its check, against 20 barriers for holes by photoemission on MoS₂ and WS₂ of one or more layers. A change of insulator was 1.31 eV off (root mean square), where 0.5 was allowed and predicting no change gives 1.28. The values were 1.0 eV off, and the worst, one each of TiO₂ and ZnO, 2.5 eV. Three changes of channel on silica were 0.95 eV off, against 0.57. Six conduction edges by internal photoemission were from 0.4 eV too low to 1.4 eV too high. These figures are from before hydrogen was tethered to the anions in the melt. The channel's gap, which the barrier for electrons subtracts, is unchecked, as are the density, the permittivity and the bonds.", "properties": {}}, "caveats": ["The barriers rest on the dipoles of the film's faces, which the potential and the assumed amount of hydrogen set, and the standard errors leave that out. The potential feels no long-range field, and nothing keeps a film unpolarised. So a stack's barriers are for the film's middle, between faces whose own can differ by 2 eV. An insulator that is grown on a sheet may meet it quite differently, and its screening of the sheet's gap isn't included.", "A stack has a gap if r²SCAN gives it over 0.3 eV at its one k-point. The others are averaged in, and the mean is unsound if they are the majority.", "By our own rule, a cell is partly crystallised if its cations' strongest Bragg peak is over half a perfect crystal's. Glassy ones have 0.15 to 0.4 of it, and some lie between.", "The hybrid's gaps of these glasses can miss those of real films by about 2 eV either way. Silica's is 9.9 eV against a measured 8.9 (Afanas'ev and Stesmans, 2000).", "The quick quench leaves defects in some films, such as molecules of water, or silicon with under four anions."], "this_stack": {"electron_barrier_ev": 0.595, "hole_barrier_ev": 2.986, "r2scan_gap_at_one_k_point_ev": 2.034}, "mean_of_all_stacks": {"electron_barrier_ev": 0.132, "hole_barrier_ev": 3.449, "percent_with_a_gap": 100.0}, "partly_crystallised": false, "strongest_bragg_peak_of_the_cations": 0.216, "closest_pair_across_without_hydrogen": {"atoms": "Se–O", "angstrom": 2.83}, "hydrogens_on_no_anion": 0, "oxygens_with_two_or_more_hydrogens": 1, "quench_ps": 14.4, "structure_from_learned_potential": {"lattice_angstrom": [[11.424, 0.0, 0.0], [-5.712, 9.894, 0.0], [0.0, 0.0, 25.114]], "sites_fractional": [["W", 0.1379, 0.651, 0.069], ["Se", 0.8064, 0.3195, 0.0016], ["Se", 0.8077, 0.3197, 0.1344], ["W", 0.3072, 0.9884, 0.0684], ["Se", 0.9738, 0.6527, 0.0022], ["Se", 0.9723, 0.6519, 0.1349], ["W", 0.1403, 0.153, 0.0681], ["Se", 0.8074, 0.8196, 0.0019], ["Se", 0.8066, 0.8193, 0.1347], ["W", 0.3068, 0.4857, 0.068], ["Se", 0.9739, 0.1519, 0.0014], ["Se", 0.9739, 0.1533, 0.1344], ["W", 0.4744, 0.8198, 0.0689], ["Se", 0.1403, 0.4865, 0.0018], ["Se", 0.1385, 0.4834, 0.1335], ["W", 0.4739, 0.3196, 0.0682], ["Se", 0.1401, 0.9859, 0.0021], ["Se", 0.1401, 0.9867, 0.1346], ["W", 0.6406, 0.6531, 0.0682], ["Se", 0.3074, 0.3194, 0.0018], ["Se", 0.3072, 0.3198, 0.1344], ["W", 0.808, 0.9862, 0.0684], ["Se", 0.4738, 0.6537, 0.0022], ["Se", 0.4732, 0.6525, 0.1344], ["W", 0.641, 0.1538, 0.0684], ["Se", 0.3047, 0.8183, 0.0041], ["Se", 0.3068, 0.8212, 0.134], ["W", 0.8068, 0.4861, 0.0682], ["Se", 0.4742, 0.1529, 0.002], ["Se", 0.4744, 0.1536, 0.1348], ["W", 0.9731, 0.8191, 0.0685], ["Se", 0.6406, 0.4865, 0.002], ["Se", 0.6403, 0.4863, 0.1345], ["W", 0.9727, 0.3182, 0.0675], ["Se", 0.6413, 0.9865, 0.0029], ["Se", 0.6411, 0.9869, 0.1348], ["O", 0.1603, 0.3036, 0.5812], ["Zr", 0.7969, 0.3644, 0.5831], ["O", 0.0751, 0.558, 0.8051], ["Zr", 0.7968, 0.1511, 0.4925], ["Nb", 0.2228, 0.9717, 0.558], ["O", 0.7526, 0.1045, 0.728], ["Zr", 0.9632, 0.7618, 0.4543], ["O", 0.6417, 0.1718, 0.5482], ["O", 0.1053, 0.7098, 0.4497], ["O", 0.3114, 0.7627, 0.7511], ["Zr", 0.9012, 0.9841, 0.3709], ["Nb", 0.8423, 0.2846, 0.7051], ["O", 0.616, 0.6822, 0.4613], ["O", 0.1033, 0.685, 0.3357], ["Nb", 0.0842, 0.2959, 0.4097], ["O", 0.7861, 0.9651, 0.4886], ["O", 0.4359, 0.3049, 0.4852], ["O", 0.8182, 0.6056, 0.2789], ["O", 0.8081, 0.6473, 0.4982], ["O", 0.4385, 0.7478, 0.4185], ["O", 0.1379, 0.8109, 0.6163], ["O", 0.4674, 0.2876, 0.6227], ["O", 0.2584, 0.6463, 0.2283], ["O", 0.1935, 0.5792, 0.6017], ["O", 0.5792, 0.9971, 0.4803], ["Nb", 0.2373, 0.2978, 0.5185], ["O", 0.2051, 0.5614, 0.4828], ["O", 0.5083, 0.0065, 0.7012], ["Zr", 0.588, 0.5157, 0.501], ["O", 0.5609, 0.8413, 0.7559], ["Zr", 0.4984, 0.9504, 0.5587], ["O", 0.4956, 0.3556, 0.3265], ["Zr", 0.1064, 0.2066, 0.7658], ["Zr", 0.4878, 0.6466, 0.5965], ["O", 0.9423, 0.3682, 0.6397], ["O", 0.2793, 0.8204, 0.5383], ["O", 0.7631, 0.4005, 0.3537], ["Zr", 0.2477, 0.7434, 0.6718], ["O", 0.7151, 0.2495, 0.4458], ["O", 0.4009, 0.4806, 0.5332], ["O", 0.6027, 0.1062, 0.3433], ["O", 0.2106, 0.1254, 0.5246], ["O", 0.683, 0.2515, 0.6578], ["O", 0.3927, 0.0586, 0.515], ["O", 0.0343, 0.6742, 0.6998], ["O", 0.6897, 0.8886, 0.3824], ["O", 0.2711, 0.3519, 0.4272], ["O", 0.8531, 0.4124, 0.7523], ["Nb", 0.7635, 0.2472, 0.368], ["Nb", 0.9571, 0.6239, 0.7643], ["Zr", 0.6487, 0.6834, 0.7401], ["O", 0.2738, 0.1075, 0.3563], ["O", 0.0088, 0.2759, 0.7145], ["O", 0.8049, 0.6396, 0.7593], ["Zr", 0.6697, 0.5199, 0.3419], ["Nb", 0.5137, 0.7497, 0.3458], ["O", 0.0634, 0.173, 0.3562], ["O", 0.0608, 0.2427, 0.4829], ["O", 0.0506, 0.8534, 0.5283], ["O", 0.085, 0.4498, 0.3885], ["Nb", 0.2809, 0.5737, 0.7786], ["Zr", 0.2198, 0.6535, 0.408], ["O", 0.6397, 0.9959, 0.8328], ["O", 0.4699, 0.1664, 0.4143], ["O", 0.2067, 0.5514, 0.7036], ["Nb", 0.6108, 0.8381, 0.4658], ["Nb", 0.9686, 0.7335, 0.312], ["O", 0.1128, 0.7984, 0.2508], ["O", 0.312, 0.6392, 0.336], ["O", 0.2393, 0.9179, 0.7037], ["O", 0.3627, 0.9875, 0.2797], ["O", 0.7215, 0.793, 0.8144], ["O", 0.6646, 0.9951, 0.6036], ["O", 0.9659, 0.5706, 0.5483], ["O", 0.7812, 0.8972, 0.7203], ["O", 0.9575, 0.8958, 0.3135], ["O", 0.4264, 0.7948, 0.6327], ["O", 0.445, 0.9052, 0.898], ["Zr", 0.4099, 0.3035, 0.3982], ["O", 0.3655, 0.482, 0.6401], ["Nb", 0.4537, 0.875, 0.8082], ["O", 0.9794, 0.9337, 0.4254], ["O", 0.6656, 0.3896, 0.5242], ["O", 0.0842, 0.0143, 0.7299], ["O", 0.7938, 0.5179, 0.6214], ["Nb", 0.4092, 0.0411, 0.3489], ["Zr", 0.8585, 0.6767, 0.5801], ["O", 0.5077, 0.7776, 0.5332], ["Zr", 0.2184, 0.9739, 0.7777], ["Nb", 0.0775, 0.9131, 0.6663], ["O", 0.6501, 0.6317, 0.5723], ["O", 0.3919, 0.0178, 0.6103], ["Zr", 0.6281, 0.9207, 0.6766], ["Nb", 0.4865, 0.1363, 0.668], ["O", 0.3621, 0.6983, 0.8392], ["Zr", 0.1449, 0.3929, 0.651], ["O", 0.0719, 0.7948, 0.7998], ["O", 0.4985, 0.8461, 0.2915], ["O", 0.4076, 0.1969, 0.7186], ["O", 0.3862, 0.9952, 0.81], ["Nb", 0.761, 0.9603, 0.7909], ["O", 0.5736, 0.4898, 0.7076], ["Nb", 0.1496, 0.6331, 0.5368], ["O", 0.2277, 0.289, 0.6985], ["O", 0.2262, 0.1477, 0.8138], ["O", 0.5934, 0.4701, 0.4167], ["Zr", 0.2788, 0.7722, 0.2863], ["O", 0.9037, 0.8169, 0.6389], ["O", 0.3264, 0.8721, 0.3745], ["O", 0.8711, 0.6771, 0.3792], ["O", 0.8771, 0.2542, 0.3102], ["O", 0.1702, 0.05, 0.6187], ["O", 0.9018, 0.3081, 0.536], ["O", 0.1854, 0.3903, 0.801], ["O", 0.9378, 0.0959, 0.8084], ["Nb", 0.4191, 0.3618, 0.6768], ["O", 0.4391, 0.5782, 0.7628], ["Nb", 0.5506, 0.2159, 0.4895], ["O", 0.5844, 0.6415, 0.3257], ["O", 0.5983, 0.7251, 0.6644], ["O", 0.8734, 0.1744, 0.4118], ["H", 0.9586, 0.334, 0.2988], ["H", 0.1329, 0.8717, 0.2266], ["H", 0.2123, 0.0978, 0.3281], ["H", 0.2941, 0.5874, 0.2349], ["H", 0.5396, 0.9644, 0.9065], ["H", 0.0257, 0.4627, 0.8132], ["H", 0.2979, 0.2092, 0.8367], ["H", 0.4205, 0.8179, 0.913]]}, "structure_after_r2scan": {"lattice_angstrom": [[11.424, 0.0, 0.0], [-5.712, 9.894, 0.0], [0.0, 0.0, 25.114]], "sites_fractional": [["W", 0.0992, 0.6458, 0.0743], ["Se", 0.7656, 0.313, 0.0073], ["Se", 0.7669, 0.3131, 0.1406], ["W", 0.2676, 0.9813, 0.0737], ["Se", 0.9333, 0.6463, 0.0075], ["Se", 0.9331, 0.6455, 0.141], ["W", 0.0998, 0.147, 0.0739], ["Se", 0.767, 0.8127, 0.0077], ["Se", 0.7667, 0.8123, 0.1412], ["W", 0.2665, 0.4797, 0.0737], ["Se", 0.933, 0.1451, 0.0071], ["Se", 0.9337, 0.1469, 0.1407], ["W", 0.4333, 0.8129, 0.0744], ["Se", 0.0994, 0.4795, 0.0072], ["Se", 0.097, 0.4764, 0.1393], ["W", 0.4336, 0.313, 0.074], ["Se", 0.0994, 0.9795, 0.0076], ["Se", 0.1003, 0.9804, 0.1402], ["W", 0.6001, 0.6466, 0.0742], ["Se", 0.2668, 0.3131, 0.0074], ["Se", 0.2669, 0.3136, 0.1404], ["W", 0.7681, 0.9795, 0.0745], ["Se", 0.4336, 0.6469, 0.0075], ["Se", 0.433, 0.646, 0.1406], ["W", 0.5997, 0.1472, 0.0743], ["Se", 0.2657, 0.8125, 0.0081], ["Se", 0.267, 0.8151, 0.1398], ["W", 0.767, 0.4799, 0.0741], ["Se", 0.4339, 0.147, 0.0071], ["Se", 0.4333, 0.147, 0.1409], ["W", 0.9329, 0.812, 0.0743], ["Se", 0.6003, 0.4802, 0.0076], ["Se", 0.6001, 0.4797, 0.1407], ["W", 0.9319, 0.3111, 0.0732], ["Se", 0.6018, 0.9806, 0.0089], ["Se", 0.6004, 0.9801, 0.1409], ["O", 0.1732, 0.305, 0.5795], ["Zr", 0.8096, 0.3622, 0.5803], ["O", 0.0925, 0.5656, 0.8028], ["Zr", 0.8075, 0.1503, 0.4883], ["Nb", 0.2364, 0.9706, 0.5566], ["O", 0.7678, 0.109, 0.7263], ["Zr", 0.9748, 0.7576, 0.4527], ["O", 0.6554, 0.1706, 0.545], ["O", 0.1216, 0.7112, 0.4526], ["O", 0.3294, 0.7681, 0.7494], ["Zr", 0.9022, 0.9906, 0.3854], ["Nb", 0.857, 0.2884, 0.7022], ["O", 0.6319, 0.6854, 0.4609], ["O", 0.1115, 0.7023, 0.339], ["Nb", 0.1018, 0.3035, 0.409], ["O", 0.8031, 0.9663, 0.4669], ["O", 0.4484, 0.3053, 0.4833], ["O", 0.8235, 0.6221, 0.2791], ["O", 0.8206, 0.6467, 0.4981], ["O", 0.4425, 0.7376, 0.4147], ["O", 0.1595, 0.8145, 0.6149], ["O", 0.4811, 0.2885, 0.6222], ["O", 0.2271, 0.6359, 0.2302], ["O", 0.2113, 0.5812, 0.5983], ["O", 0.5944, 0.9939, 0.479], ["Nb", 0.2511, 0.2989, 0.5171], ["O", 0.2128, 0.5559, 0.4805], ["O", 0.525, 0.0091, 0.6991], ["Zr", 0.6021, 0.516, 0.4991], ["O", 0.5773, 0.8457, 0.7543], ["Zr", 0.5139, 0.9495, 0.5575], ["O", 0.506, 0.3511, 0.3257], ["Zr", 0.1204, 0.2112, 0.7632], ["Zr", 0.5029, 0.6491, 0.5941], ["O", 0.9552, 0.3671, 0.6359], ["O", 0.2962, 0.8208, 0.5364], ["O", 0.7737, 0.4035, 0.3499], ["Zr", 0.2671, 0.7501, 0.6704], ["O", 0.7277, 0.2481, 0.4429], ["O", 0.4147, 0.4807, 0.532], ["O", 0.6161, 0.1109, 0.3399], ["O", 0.2263, 0.1281, 0.5244], ["O", 0.695, 0.2492, 0.6552], ["O", 0.4058, 0.0582, 0.5122], ["O", 0.0531, 0.6913, 0.6974], ["O", 0.6834, 0.8804, 0.3765], ["O", 0.2887, 0.3649, 0.4261], ["O", 0.874, 0.4211, 0.7477], ["Nb", 0.7783, 0.2525, 0.3636], ["Nb", 0.977, 0.6343, 0.7625], ["Zr", 0.6642, 0.687, 0.7383], ["O", 0.282, 0.1054, 0.36], ["O", 0.0243, 0.2801, 0.7113], ["O", 0.8235, 0.6461, 0.7583], ["Zr", 0.6774, 0.5222, 0.3395], ["Nb", 0.5136, 0.7459, 0.3381], ["O", 0.0759, 0.1709, 0.3607], ["O", 0.0739, 0.2382, 0.4803], ["O", 0.066, 0.8522, 0.5279], ["O", 0.0886, 0.4508, 0.3859], ["Nb", 0.2951, 0.5766, 0.7761], ["Zr", 0.2239, 0.6516, 0.4047], ["O", 0.6529, 0.9971, 0.832], ["O", 0.4873, 0.1716, 0.4124], ["O", 0.2187, 0.5565, 0.7012], ["Nb", 0.6107, 0.8317, 0.4581], ["Nb", 0.9721, 0.7496, 0.3138], ["O", 0.1146, 0.8164, 0.254], ["O", 0.3111, 0.6403, 0.3324], ["O", 0.2634, 0.929, 0.702], ["O", 0.3705, 0.9944, 0.2775], ["O", 0.7352, 0.7941, 0.8126], ["O", 0.6834, 0.9947, 0.6004], ["O", 0.9791, 0.5696, 0.548], ["O", 0.7969, 0.9007, 0.7189], ["O", 0.9507, 0.9003, 0.3215], ["O", 0.4435, 0.7997, 0.6304], ["O", 0.4415, 0.895, 0.8965], ["Zr", 0.4199, 0.3042, 0.3969], ["O", 0.3815, 0.4852, 0.6386], ["Nb", 0.4692, 0.8772, 0.8078], ["O", 0.0046, 0.9342, 0.4276], ["O", 0.6797, 0.3887, 0.5209], ["O", 0.1018, 0.0188, 0.7277], ["O", 0.8024, 0.5128, 0.6198], ["Nb", 0.4225, 0.047, 0.3458], ["Zr", 0.8698, 0.6734, 0.5796], ["O", 0.521, 0.7772, 0.5299], ["Zr", 0.2415, 0.9869, 0.776], ["Nb", 0.0923, 0.9106, 0.6662], ["O", 0.6624, 0.6303, 0.5715], ["O", 0.4092, 0.021, 0.6078], ["Zr", 0.6468, 0.9254, 0.6748], ["Nb", 0.4973, 0.1358, 0.6669], ["O", 0.3788, 0.6977, 0.8366], ["Zr", 0.1607, 0.3974, 0.6486], ["O", 0.0936, 0.8056, 0.7965], ["O", 0.4947, 0.8375, 0.2829], ["O", 0.4221, 0.2007, 0.7182], ["O", 0.4061, 0.0005, 0.8079], ["Nb", 0.7746, 0.9621, 0.7899], ["O", 0.5909, 0.4932, 0.7062], ["Nb", 0.1629, 0.6339, 0.5338], ["O", 0.2433, 0.2938, 0.6964], ["O", 0.243, 0.157, 0.8121], ["O", 0.6024, 0.4732, 0.4151], ["Zr", 0.2766, 0.777, 0.2845], ["O", 0.9201, 0.8161, 0.6375], ["O", 0.3477, 0.8773, 0.3708], ["O", 0.873, 0.6736, 0.3808], ["O", 0.8886, 0.2539, 0.3063], ["O", 0.1842, 0.0471, 0.6177], ["O", 0.9149, 0.3089, 0.531], ["O", 0.1983, 0.3939, 0.7989], ["O", 0.9519, 0.0992, 0.805], ["Nb", 0.4349, 0.3656, 0.676], ["O", 0.4518, 0.5807, 0.7582], ["Nb", 0.5624, 0.2155, 0.4866], ["O", 0.5771, 0.6307, 0.3215], ["O", 0.6134, 0.7285, 0.6626], ["O", 0.8876, 0.1804, 0.4088], ["H", 0.972, 0.3252, 0.2919], ["H", 0.1357, 0.8923, 0.231], ["H", 0.2062, 0.0916, 0.3382], ["H", 0.2414, 0.5616, 0.2382], ["H", 0.5241, 0.9573, 0.915], ["H", 0.0404, 0.4713, 0.8124], ["H", 0.3085, 0.217, 0.8375], ["H", 0.413, 0.8065, 0.9114]]}, "definitions": "The barrier for holes is the channel's valence edge less the insulator's, and that for electrons is the insulator's conduction edge less the channel's. By our own rule, the glass's valence edge passes over one filled level for every 20 anions, which in oxides usually puts it 0.2 to 0.7 eV under the highest, and with nitrogen can put it further. Its conduction edge passes over up to as many empty levels that are spread over fewer than ten atoms.", "run_times": ["r²SCAN and HSE06 on the channel in our DFT code, 2 runs (3 to 12 atoms): 24 to 45 s each on 16 vCPUs (AMD EPYC, Intel Xeon).", "melt, quench and vibrations of the glass with PET-MAD, 6 runs (104 atoms): 1,375 to 3,407 s each on 4 vCPUs (AMD EPYC).", "r²SCAN relaxation of the glass in our DFT code, 6 runs (104 atoms): 131 to 710 s each on 16 vCPUs (AMD EPYC, Intel Xeon).", "levels of the glass in our DFT code, once with HSE06 and twice with dielectric-dependent PBE0, 6 runs (104 atoms): 234 to 483 s each on 16 vCPUs (AMD EPYC, Intel Xeon).", "melt and quench of the film with PET-MAD, 16 runs (129 atoms): 1,500 to 3,827 s each on 4 vCPUs (AMD EPYC, Intel Xeon).", "relaxation of the sheet on the film with PET-MAD and D3, 16 runs (165 atoms): 243 to 749 s each on 4 vCPUs (AMD EPYC, Intel Xeon).", "r²SCAN+rVV10 relaxation of the stack in our DFT code, 16 runs (165 atoms): 70 to 288 s each on 16 vCPUs (AMD EPYC, Intel Xeon)."]}